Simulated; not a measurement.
{"formula": "BiGaAl2O6", "space_group": "C2/c", "property": "surface energy and band edges", "of": {"face": "(1 0 0)", "termination": "AlO2, with O at 0.21 Å beneath it as cut"}, "method": {"name": "r²SCAN on a slab, with HSE06 for the band edges that are marked so", "program": "dft", "known_error": "In our tests on ten faces, ionisation energies were on average 0.4 eV off in HSE06 and 0.8 in r²SCAN, and up to 1.1 and 1.7 too low (MgO), and seven faces' affinities 0.3 and 0.4 eV off on average, and up to 0.9 and 1.2; the surface energy is untested."}, "notes": ["The band edges are the crystal's own, and leave out the face's states in the gap.", "The cut breaks 6.2 Al–O (1.86 Å) bonds per nm², besides 6.2 Bi–O (3.03 Å) contacts, for the two new faces together.", "The slab is bare and stoichiometric. A learned potential (PET-OMat) chose its cut and starting positions, from which r²SCAN relaxed it, with its middle held. A reconstruction may have been missed.", "The remaining notes are on the crystal's structure and ground state.", "With spin–orbit coupling a gap in r²SCAN is usually too narrow, so it needn't be nearer the real one than the gap without."], "caution": "Some of these results are doubtful; see the notes after them.", "values": {"surface_energy_J_per_m2": 0.61, "ionisation_energy_eV": 6.91, "electron_affinity_eV": 3.69, "ionisation_energy_hse06_eV": 7.52, "electron_affinity_hse06_eV": 3.46, "gap_at_face_eV": 3.0, "filled_surface_states_above_valence_top_eV": 0.22, "tensile_surface_stress_averaged_over_directions_N_per_m": 1.4, "outer_atoms_move_out_from_slab_middle_A": {"O": 0.05, "Al": -0.15}}, "structure": {"cell": {"a": 8.661, "b": 10.683, "c": 6.055, "beta": 116.12}, "sites": [["Bi", "4e", 0, 0.1044, 0.25], ["Ga", "4e", 0, 0.7965, 0.25], ["Al", "8f", 0.1288, 0.4261, 0.1688], ["O", "8f", 0.1003, 0.2671, 0.059], ["O", "8f", 0.1199, 0.4514, 0.4595], ["O", "8f", 0.1317, 0.0782, 0.6875]], "relaxed_in": "r²SCAN", "starting_structure": "a calculated one from the Alexandria database", "slab": {"atoms": 100, "thickness_A": 19.4, "surface_cell": {"a": 6.05, "b": 10.68, "gamma": 90.0}}}, "ground_state": {"method": "r²SCAN", "program": "dft", "energy_above_hull_meV_per_atom": 112, "magnetic_order": "none"}, "notes_on_the_results": {"notes": ["Relaxed in a learned potential, the crystal itself gains a little by distorting, which may have lowered this surface energy by up to 0.05 J/m².", "The surface stress isn't converged with thickness: a thinner slab gives 1.1 N/m.", "The values leave out spin–orbit coupling, which takes the crystal's gap from 3.22 to 2.74 eV, and can move both band edges.", "The remaining notes are on the crystal's structure and ground state.", "Without spin–orbit coupling, a wide gap in r²SCAN of an oxide of Bi is typically within about 10% of the measured edge of absorption."]}, "run_times": {"this_property": ["The learned potential PET-OMat, first guess at the structure, which DFT may not use (20 atoms): 10 s on 4 vCPUs (AMD EPYC).", "The learned potential PET-OMat, screening and relaxations of candidate slabs, 3 runs (at most 128 atoms): from 3.8 min (1 face) to 11 min (14 faces) on 16 vCPUs (AMD EPYC), summing to 19 min.", "r²SCAN relaxation in a fixed cell, 6 runs (cell with vacuum): from 23 s (40 atoms, 9 k-points, 6 steps) to 40 s (60 atoms, 9 k-points, 8 steps) on 16 vCPUs, summing to 3.0 min.", "r²SCAN single point, 6 runs (cell with vacuum): from 11 s (60 atoms, 8 k-points) to 46 s (60 atoms, 12 k-points) on 16 vCPUs, summing to 2.4 min.", "r²SCAN single point, 6 runs: from 10 s (20 atoms, 48 k-points) to 40 s (60 atoms, 4 k-points, cell with vacuum) on 4 vCPUs, summing to 2.3 min.", "r²SCAN single point with band energies, 3 runs (cell with vacuum): from 19 s (60 atoms, 9 k-points, bands at 20 k-points) to 38 s (100 atoms, 8 k-points, bands at 14 k-points) on 16 vCPUs (AMD EPYC), summing to 77 s.", "r²SCAN single point with band energies, 2 runs (20 atoms, bands at 1 k-point): 6 s (3×3×3 k-mesh) and 15 s (36 k-points) on 4 vCPUs.", "HSE06 single point with band energies (20 atoms, 3×3×3 k-mesh, bands at 5 k-points): 24 s on 16 vCPUs (Intel Xeon).", "HSE06 single point, 3 runs (4 k-points, cell with vacuum): from 33 s (40 atoms) to 2.5 min (60 atoms) on 16 vCPUs (Intel Xeon), summing to 4.0 min.", "Together these used 8.2 vCPU-hours.", "These runs were for 3 cuts of its faces together."]}}